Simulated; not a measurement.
{"formula": "NiPS4", "space_group": "P-1", "property": "effective masses", "method": {"name": "r²SCAN+rVV10 without spin–orbit coupling or phonons, as the bare bands' conductivity masses, averaged over each edge's carriers at 300 K", "program": "The DFT code and BoltzTraP2 26.3.1", "known_error": "We have no test on magnets or on bands as narrow as its electrons' and holes', whose masses depend strongly on the functional, and whose real carriers often hop as small polarons."}, "notes": ["A carrier's mass is the harmonic mean over directions.", "The distance to the next band is the least at one k-point, among the states within 0.1 eV of the edge.", "The moments are held in their order, which a real crystal may have lost at 300 K. Another order, even of nearly the same energy, can halve or double a heavy mass.", "The remaining notes are on the crystal's structure and ground state.", "r²SCAN's large moments can open a gap in a chalcogenide or pnictide of Fe, Co or Ni that is really a metal, as FeSe is, though a real gap may also be over twice as wide.", "r²SCAN+rVV10 can choose the wrong magnetic order, or give one to a crystal that really has none."], "caution": "Some of these results are doubtful; see the notes after them.", "values": {"electron_mass_mₑ": 5.6, "electron_masses_by_direction_mₑ": {"at 14° from c": 3.3, "at 14° from the normal to the ac plane": 6.6, "at 5° from a": 12}, "electron_density_of_states_mass_mₑ": 4.4, "effective_density_of_conduction_states_at_300_K_per_cm3": 2.3e+20, "distance_to_the_next_conduction_band_of_its_spin_eV": 0.01, "hole_mass_mₑ": 3.6, "hole_masses_by_direction_mₑ": {"at 14° from [101]": 2.4, "at 18° from b": 3.7, "at 19° from [11−1]": 6.4}, "hole_density_of_states_mass_mₑ": 4.7, "effective_density_of_valence_states_at_300_K_per_cm3": 2.5e+20, "distance_to_the_next_valence_band_of_its_spin_eV": 0.05}, "structure": {"cell": {"a": 5.704, "b": 6.808, "c": 7.842, "alpha": 77.55, "beta": 84.3, "gamma": 77.12}, "sites": [["Ni", "1a", 0, 0, 0], ["Ni", "1h", 0.5, 0.5, 0.5], ["P", "2i", 0.2427, 0.7603, 0.7414], ["S", "2i", 0.0698, 0.2481, 0.1064], ["S", "2i", 0.2142, 0.782, 0.482], ["S", "2i", 0.3251, 1.0005, 0.8202], ["S", "2i", 0.4974, 0.4905, 0.7782]], "relaxed_in": "r²SCAN+rVV10", "starting_structure": "a calculated one from the Alexandria database"}, "ground_state": {"method": "r²SCAN+rVV10", "program": "dft", "energy_above_hull_meV_per_atom": 115, "magnetic_order": "antiferromagnetic"}, "notes_on_the_results": {"notes": ["The gap of these bands, 0.34 eV, is well under HSE06's, 1.60, but HSE06 can overstate the gaps of such compounds, so either may be the nearer.", "The real crystal may be a metal, without these band edges.", "The magnetic cell is twice as large as the crystal's primitive cell. That folds the bands, so the next band can be the same one, brought from another wavevector."]}, "run_times": {"this_property": ["r²SCAN+rVV10 single point with band energies, 6 runs (24 atoms, 192 k-points, spin-polarised): from 49 s (bands at 1 k-point) to 2.4 min (bands at 320 k-points) on 16 vCPUs (AMD EPYC), summing to 9.6 min.", "BoltzTraP2, band interpolation and Boltzmann transport (24 atoms, 14 bands, 399 irreducible k-points): 8 s on 4 vCPUs (Intel Xeon).", "Together these used 2.6 vCPU-hours."]}}